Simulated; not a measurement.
{"formula": "PbFeGe3O7(OH)2·H2O", "space_group": "P2_1/m", "property": "band gap", "method": {"name": "HSE06, without phonons or spin–orbit coupling, but for the values that name the coupling", "program": "dft", "known_error": "In our tests on 44 magnetic insulators of 3d metals, HSE06 missed the measured gap, mostly an edge of absorption, by 0.7 eV on average, and was usually too wide."}, "notes": ["Whether the gap is direct is judged in the zone of the magnetic cell, which is twice as large as the crystal's primitive cell and folds its bands.", "Excitations within a partly filled d shell can absorb light far below this gap.", "That is with the moments along c, and is only an estimate, since a magnet's band edges may be other states in the two methods.", "The remaining notes are on the crystal's structure and ground state.", "r²SCAN+U can choose the wrong magnetic order, or give one to a crystal that really has none."], "caution": "The crystal's structure or ground state is in some doubt; see the notes after the results.", "values": {"band_gap_eV": 3.17, "gap_type": "direct", "least_direct_gap_eV": 3.17, "band_gap_with_spin_orbit_eV": 2.96, "sizes_of_the_largest_moments_within_atomic_spheres_μB": {"Fe": 3.46}}, "structure": {"cell": {"a": 5.414, "b": 13.59, "c": 5.91, "beta": 111.95}, "sites": [["Pb", "2e", 0.3234, 0.25, 0.149], ["Fe", "2a", 0, 0, 0], ["Ge", "2d", 0.5, 0, 0.5], ["Ge", "4f", 0.0023, 0.629, 0.4639], ["O", "2e", 0.0735, 0.25, 0.4739], ["O", "2e", 0.6835, 0.25, 0.9559], ["O", "4f", 0.1387, 0.1129, 0.8514], ["O", "4f", 0.1596, 0.0616, 0.3749], ["O", "4f", 0.3468, 0.6111, 0.5999], ["O", "4f", 0.3965, 0.5565, 0.1893], ["H", "4f", 0.3457, 0.6906, 0.1447], ["H", "4f", 0.4552, 0.0601, 0.867]], "relaxed_in": "r²SCAN+U (U = 2.5 eV on Fe)", "starting_structure": "a calculated one from the Materials Project"}, "ground_state": {"method": "r²SCAN+U", "program": "dft", "energy_above_hull_meV_per_atom": 0, "band_gap_eV": 2.69, "band_gap_with_spin_orbit_eV": 2.48, "magnetic_order": "antiferromagnetic"}, "notes_on_the_results": {"notes": ["The gap with spin–orbit coupling is HSE06's, less the 0.21 eV that the coupling takes from the gap in r²SCAN+U on this structure.", "The remaining notes are on the crystal's structure and ground state.", "The ground state's band edges weren't searched for again with spin–orbit coupling, so its gap with that may be too wide."]}, "run_times": {"this_property": ["HSE06 single point with band energies, 2 runs (76 atoms, 8 k-points, bands at 4 k-points, spin-polarised): 91 s to 1.8 min each on 32 vCPUs (AMD EPYC).", "PBEsol+U single point, 2 runs (76 atoms, 4 k-points, spin-polarised): 25 to 29 s each on 4 vCPUs (AMD EPYC).", "PBEsol+U search for the lowest filling of the orbitals (76 atoms, 4 k-points, spin-polarised, light settings): 87 s on 16 vCPUs (AMD EPYC).", "Together these used 2.2 vCPU-hours."]}}